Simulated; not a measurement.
{"material": "amorphous Zr₃₉Al₃₇Hf₂₄ oxide", "family": "amorphous high-κ oxides", "design": {"base": "Hf", "second": "Al", "second_percent": 37, "third": "Zr", "third_percent": 39, "fourth": null, "fourth_percent": 0, "nitrogen": 0}, "nominal_atomic_percent": {"Al": 13.14, "Hf": 8.53, "O": 64.48, "Zr": 13.85}, "method": "One cell of this glass, which learned potentials quenched from the melt and DFT then relaxed. One cell's values scatter about the glass's. Springs kept the hot anions from pairing. So fast a quench leaves more disorder than a real glass has, and the composition may really crystallise or unmix. VASP then calculated the cells in r²SCAN+rVV10 at one k-point, without spin. A cell counts as relaxed if no force is over 0.15 eV/Å. A learned potential proposes how the ions follow a strain or a field, and directions in which it slides are pinned. That can leave one cell's modulus a fifth too high. The moduli are Voigt's averages, an upper bound. Neighbours are counted within 1.32 times the cation's usual distance to its three nearest anions, and their means are over the cations. The mean bond length averages each kind of bond's median. The formation energy is from the elements' crystals and molecules, whose runs had their own cutoff and k-meshes, with no correction. The electrons' responses are plain r²SCAN's. The spectrum is of independent electrons on a finer mesh, with the empty bands raised by HSE06's shift. Tauc's line is fitted where α is 30,000 to 200,000 per cm, and no gap is given where it ends well below the cells' lowest transitions. The index is at 633 nm, from ε∞ in a finite field, with that spectrum's dispersion.", "check_against_measurements": {"summary": "Against measurements on dense films and bulk glasses of oxides and oxynitrides, this method's mean error, and its root-mean-square error in a change, were: density 1% low and 5% (45 cases); Young's modulus 18% low and 21% (29 cases); index 1% high and 3% (34 cases); dielectric constant κ 3% low and 37% (76 cases); Tauc gap 13% low and 23% (31 cases, and 1 with no value). Over amorphous materials of all sorts, they were 1% high and 2% for 50 bond lengths, and 1% high and 13% for 53 coordination numbers. No formation energy or thermal conductivity was compared.", "properties": {"density": {"bar": "met", "least_change_taken_as_resolved": "12%"}, "Young's modulus": {"bar": "missed, with an error in a change of 21% (23% among films), against a bar of 11% and 64% for predicting no change", "least_change_taken_as_resolved": "26%"}, "refractive index": {"bar": "missed, with an error in a change of 4.1% among films, against a bar of 3.5% and 19% for predicting no change", "least_change_taken_as_resolved": "7%"}, "dielectric constant κ": {"bar": "missed, with an error in a change of 37% (45% among films), against a bar of 15% and 90% for predicting no change", "least_change_taken_as_resolved": "57%"}, "Tauc gap": {"bar": "missed, with an error in a change of 23%, against a bar of 9% and 39% for predicting no change", "least_change_taken_as_resolved": "26%"}, "mean bond length": {"bar": "missed, with an error in a change of 2.7% among films, against a bar of 2% and 22% for predicting no change", "least_change_taken_as_resolved": "4%"}, "mean coordination number": {"bar": "missed, with an error in a change of 13% (15% among films), against a bar of 10% and 69% for predicting no change", "least_change_taken_as_resolved": "17%"}}}, "known_limit": "In the comparison with measurements, five of nine films with much La or Zr had a calculated κ of 1.6 to 1.8 times the measured one, though two of LaLuO₃ had a third too little. So a rise in κ that comes from adding either may not be real.", "atoms_in_the_cell": {"Al": 14, "Hf": 9, "O": 67, "Zr": 14}, "density_g_per_cm3": 5.961, "youngs_modulus_gpa": 139.695, "mean_coordination": 6.054, "mean_bond_length_angstrom": 2.05, "formation_energy_ev_per_atom": -3.53, "static_dielectric_constant": 17.657, "refractive_index": 2.019, "tauc_gap_ev": 5.396, "bulk_modulus_gpa": 109.983, "shear_modulus_gpa": 54.217, "electronic_dielectric_constant": 3.965, "hse06_gap_between_levels_at_gamma_ev": 5.262, "failures": [], "structure_from_the_learned_potential": {"cubic_cell_side_angstrom": 10.667, "positions_angstrom": {"Al": [[10.264, 6.032, 1.615], [10.42, 9.096, 0.644], [9.762, 1.533, 4.58], [4.394, 7.518, 5.773], [10.469, 2.712, 2.327], [0.466, 1.109, 10.371], [7.749, 2.685, 10.667], [9.946, 0.026, 7.214], [3.432, 6.586, 9.009], [5.113, 8.778, 7.86], [7.061, 6.868, 4.524], [0.806, 7.08, 9.268], [1.895, 4.978, 3.011], [9.067, 4.508, 5.226]], "Hf": [[9.957, 2.678, 7.936], [3.627, 1.238, 8.943], [5.133, 1.686, 4.369], [6.192, 10.428, 10.062], [4.491, 2.805, 1.049], [7.649, 7.554, 1.46], [7.186, 10.202, 5.953], [6.132, 5.441, 9.337], [6.834, 2.544, 7.367]], "O": [[1.032, 2.283, 3.921], [0.55, 9.598, 6.608], [4.319, 9.889, 9.071], [6.174, 7.29, 2.977], [1.975, 5.623, 8.625], [5.387, 4.465, 2.648], [0.048, 6.968, 7.6], [1.259, 9.772, 3.984], [7.844, 5.328, 4.302], [10.089, 0.977, 2.907], [9.262, 3.195, 3.989], [5.829, 4.178, 7.878], [3.033, 0.747, 4.74], [3.507, 8.563, 6.994], [2.419, 7.881, 9.669], [5.704, 1.483, 8.769], [3.453, 10.146, 2.297], [2.087, 0.313, 10.056], [4.559, 0.966, 0.304], [3.935, 2.974, 5.707], [5.826, 10.441, 4.179], [10.576, 1.445, 6.148], [5.926, 1.098, 6.224], [5.64, 6.289, 5.342], [8.619, 3.605, 6.635], [4.094, 5.506, 10.248], [6.735, 9.481, 8.31], [8.503, 5.603, 1.798], [0.926, 6.497, 2.77], [1.365, 9.179, 1.369], [3.789, 2.119, 2.795], [9.663, 7.806, 1.568], [7.815, 6.359, 8.782], [9.893, 0.08, 0.579], [8.798, 2.827, 1.458], [2.6, 0.965, 7.226], [6.29, 3.67, 0.269], [10.43, 0.819, 8.696], [8.373, 0.422, 4.548], [3.529, 7.728, 1.63], [8.318, 0.97, 7.21], [5.279, 9.194, 0.713], [6.266, 6.437, 0.515], [8.899, 9.188, 7.009], [8.339, 7.993, 4.855], [3.451, 6.001, 6.301], [0.432, 5.951, 10.643], [1.457, 7.564, 5.243], [1.128, 1.937, 1.256], [5.054, 7.084, 8.503], [6.19, 3.404, 4.775], [0.314, 2.96, 9.754], [5.835, 8.631, 6.187], [10.321, 8.408, 9.673], [2.046, 4.435, 4.746], [7.73, 8.812, 10.503], [0.435, 4.332, 1.965], [3.796, 8.502, 4.371], [3.241, 2.963, 9.985], [8.239, 2.994, 9.044], [0.913, 3.682, 7.046], [3.425, 5.981, 3.426], [7.369, 9.457, 2.309], [7.424, 0.991, 0.301], [2.94, 4.386, 1.548], [10.257, 5.753, 5.432], [6.613, 1.928, 2.706]], "Zr": [[2.376, 9.796, 5.861], [4.432, 4.746, 4.827], [8.446, 8.187, 8.776], [4.544, 6.004, 1.563], [2.108, 8.069, 3.153], [10.165, 7.873, 5.802], [1.45, 5.638, 6.478], [1.641, 4.216, 10.551], [1.927, 0.714, 2.836], [7.38, 3.917, 2.843], [3.184, 9.421, 0.247], [1.991, 2.445, 5.707], [5.208, 9.187, 2.809], [8.209, 0.572, 2.216]]}}, "structure_relaxed_by_dft": {"cubic_cell_side_angstrom": 10.647, "positions_angstrom": {"Al": [[10.243, 6.02, 1.61], [10.41, 9.083, 0.648], [9.746, 1.527, 4.567], [4.383, 7.496, 5.762], [10.449, 2.711, 2.325], [0.46, 1.109, 10.338], [7.739, 2.688, 10.635], [9.93, 0.025, 7.191], [3.439, 6.543, 8.999], [5.111, 8.758, 7.85], [7.042, 6.861, 4.514], [0.812, 7.052, 9.255], [1.893, 4.973, 3.019], [9.053, 4.512, 5.202]], "Hf": [[9.9, 2.663, 7.92], [3.631, 1.245, 8.919], [5.114, 1.662, 4.367], [6.191, 10.427, 10.023], [4.482, 2.799, 1.049], [7.63, 7.554, 1.446], [7.171, 10.168, 5.939], [6.138, 5.418, 9.334], [6.79, 2.571, 7.272]], "O": [[1.027, 2.288, 3.906], [0.549, 9.57, 6.599], [4.318, 9.881, 9.048], [6.162, 7.269, 2.969], [1.969, 5.595, 8.621], [5.383, 4.446, 2.685], [0.059, 6.961, 7.586], [1.256, 9.757, 3.991], [7.824, 5.323, 4.285], [10.083, 0.969, 2.897], [9.253, 3.195, 3.97], [5.787, 4.182, 7.858], [3.033, 0.748, 4.721], [3.511, 8.549, 6.986], [2.427, 7.844, 9.663], [5.691, 1.503, 8.735], [3.457, 10.149, 2.287], [2.085, 0.319, 10.041], [4.558, 0.965, 0.289], [3.921, 2.953, 5.717], [5.817, 10.414, 4.164], [10.562, 1.43, 6.126], [5.881, 1.057, 6.218], [5.632, 6.269, 5.334], [8.596, 3.606, 6.601], [4.116, 5.472, 10.236], [6.734, 9.475, 8.273], [8.487, 5.582, 1.788], [0.925, 6.487, 2.761], [1.364, 9.173, 1.383], [3.777, 2.124, 2.785], [9.646, 7.788, 1.558], [7.815, 6.351, 8.77], [9.874, 0.083, 0.578], [8.787, 2.821, 1.449], [2.592, 0.945, 7.208], [6.289, 3.675, 0.296], [10.4, 0.804, 8.679], [8.348, 0.434, 4.532], [3.539, 7.723, 1.636], [8.302, 0.989, 7.184], [5.28, 9.182, 0.705], [6.255, 6.427, 0.522], [8.883, 9.177, 6.978], [8.317, 7.996, 4.828], [3.448, 5.989, 6.315], [0.419, 5.926, 10.623], [1.474, 7.544, 5.237], [1.124, 1.962, 1.235], [5.059, 7.071, 8.505], [6.199, 3.36, 4.861], [0.268, 2.948, 9.736], [5.831, 8.599, 6.169], [10.317, 8.391, 9.661], [2.046, 4.42, 4.747], [7.72, 8.808, 10.472], [0.432, 4.328, 1.966], [3.798, 8.49, 4.365], [3.222, 2.956, 9.974], [8.188, 3.023, 9.007], [0.887, 3.669, 7.037], [3.418, 5.978, 3.439], [7.359, 9.438, 2.301], [7.416, 1.001, 0.295], [2.934, 4.387, 1.562], [10.235, 5.759, 5.42], [6.589, 1.933, 2.704]], "Zr": [[2.379, 9.786, 5.869], [4.43, 4.724, 4.84], [8.448, 8.178, 8.754], [4.536, 5.993, 1.583], [2.108, 8.054, 3.163], [10.153, 7.869, 5.772], [1.442, 5.624, 6.484], [1.607, 4.173, 10.562], [1.918, 0.711, 2.824], [7.38, 3.921, 2.817], [3.186, 9.408, 0.24], [1.975, 2.438, 5.702], [5.195, 9.166, 2.791], [8.196, 0.574, 2.21]]}}, "run_times": ["melt and quench on the learned potential PET-MAD-S 1.6 (with VASP's single points, to correct its pressure), 6 runs (96 to 104 atoms): 6,484 to 11,280 s each on 4 vCPUs (AMD EPYC).", "r²SCAN+rVV10 relaxation in VASP, 6 runs (96 to 104 atoms): 236 to 465 s each on 16 vCPUs (AMD EPYC, Intel Xeon).", "r²SCAN response to a field in VASP, 4 runs (96 to 104 atoms): 1,014 to 2,715 s each on 16 vCPUs (AMD EPYC, Intel Xeon).", "r²SCAN+rVV10 force constants in VASP, 4 runs (96 to 104 atoms): 458 to 872 s each on 16 vCPUs (AMD EPYC, Intel Xeon).", "r²SCAN+rVV10 elastic constants in VASP, 5 runs (96 to 104 atoms): 673 to 1,667 s each on 16 vCPUs (AMD EPYC, Intel Xeon).", "HSE06 levels in VASP, 4 runs (96 to 104 atoms): 158 to 248 s each on 16 vCPUs (AMD EPYC, Intel Xeon).", "r²SCAN optical spectrum in VASP, 4 runs (96 to 104 atoms): 539 to 900 s each on 16 vCPUs (AMD EPYC, Intel Xeon).", "r²SCAN+rVV10 elastic constants in VASP, with no result: 753 s on 16 vCPUs (Intel Xeon)."]}